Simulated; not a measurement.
{"material": "amorphous Ge₂₇Si₅Se₄₇Te₂₁", "nominal_atomic_percent": {"Ge": 27.0, "Se": 47.0, "Si": 5.0, "Te": 21.0}, "how_its_cells_were_made": "A learned potential (a NEP) cooled 6 melts of about 100 atoms (starting temperature 1200 K) at 0.7 K/ps, under 0.3 GPa, and another, PET-MAD, annealed them. VASP, in r²SCAN+rVV10 without spin, then relaxed each glass's atoms and volume at 0 K. The melts were cooled under a load, which was chosen to bring six trial glasses near their measured densities. So fast a quench leaves more disorder than a real glass has, and the composition may really crystallise or unmix.", "cell": "Number 2 of 6. One cell's values scatter about the glass's.", "atoms_in_the_cell": {"Ge": 27, "Se": 47, "Si": 5, "Te": 21}, "structure": {"method": "A learned potential's quench, last relaxed in r²SCAN+rVV10 by our DFT code.", "cubic_cell_side_angstrom": 14.701, "positions_angstrom": {"Ge": [[4.8, 11.64, 5.26], [1.89, 11.23, 11.34], [10.4, 1.19, 10.82], [1.55, 2.88, 3.36], [13.9, 11.24, 8.67], [5.8, 11.63, 12.89], [13.45, 4.68, 4.43], [12.13, 12.41, 5.6], [7.81, 11.42, 0.53], [5.77, 5.26, 11.64], [3.07, 13.37, 10.95], [11.23, 12.7, 1.56], [0.01, 7.94, 10.46], [2.21, 8.95, 4.25], [1.41, 13.6, 14.11], [5.04, 8.14, 3.59], [1.81, 3.24, 8.14], [10.16, 14.29, 8.25], [13.23, 7.9, 2.7], [7.74, 7.31, 9.55], [7.98, 2.8, 12.62], [6.73, 13.43, 7.53], [0.75, 5.53, 0.97], [14.23, 0.19, 1.83], [13.92, 5.08, 8.18], [3.1, 1.72, 0.83], [3.58, 9.38, 10.47]], "Se": [[11.63, 13.99, 10.09], [6.81, 3.38, 10.67], [13.75, 13.7, 14.38], [3.74, 7.62, 5.51], [14.1, 12.83, 6.87], [5.23, 11.63, 7.61], [8.24, 11.83, 12.97], [8.97, 12.48, 2.41], [11.24, 9.2, 3.04], [12.77, 2.43, 3.99], [3.04, 2.05, 6.44], [9.57, 1.85, 8.67], [3.42, 2.78, 9.82], [7.82, 3.29, 3.84], [5.44, 13.37, 11.31], [2.0, 11.38, 13.76], [2.12, 14.16, 1.63], [1.53, 5.59, 7.86], [11.57, 10.66, 8.76], [5.52, 11.94, 0.59], [12.95, 12.53, 3.3], [5.17, 13.88, 4.53], [6.3, 5.39, 6.3], [3.22, 8.67, 2.1], [10.75, 14.33, 5.94], [7.72, 8.7, 7.61], [12.41, 5.65, 2.52], [4.86, 9.5, 12.63], [13.32, 9.16, 12.03], [8.55, 12.64, 8.79], [9.24, 6.69, 4.8], [3.83, 2.56, 3.08], [12.94, 6.44, 9.86], [11.45, 11.07, 14.52], [8.6, 0.56, 12.28], [12.45, 5.61, 6.37], [9.21, 5.65, 8.6], [6.15, 6.3, 2.57], [6.1, 0.82, 8.49], [11.13, 7.38, 14.45], [1.1, 5.0, 4.31], [0.71, 2.83, 1.09], [2.51, 14.0, 8.68], [7.41, 13.87, 5.28], [14.51, 8.61, 0.81], [14.45, 12.29, 10.71], [8.27, 9.1, 0.99]], "Si": [[7.37, 5.46, 4.3], [10.55, 9.27, 0.88], [3.86, 1.06, 8.35], [13.33, 7.66, 13.76], [8.2, 6.62, 6.82]], "Te": [[11.16, 10.11, 6.32], [3.92, 4.04, 13.07], [2.18, 7.36, 11.7], [2.02, 0.65, 12.33], [11.18, 0.34, 0.4], [8.81, 0.65, 1.87], [14.1, 2.55, 8.72], [14.18, 5.37, 13.27], [14.46, 8.44, 4.9], [6.46, 3.42, 0.01], [5.19, 6.74, 9.63], [12.06, 2.7, 12.05], [6.59, 10.16, 4.05], [9.05, 3.52, 1.53], [7.38, 6.41, 13.39], [0.16, 1.3, 4.92], [0.81, 9.26, 8.31], [10.01, 4.43, 12.93], [3.39, 5.92, 0.31], [2.24, 11.41, 5.04], [8.53, 8.37, 11.71]]}}, "density": {"method": "The volume that VASP's r²SCAN+rVV10 gave after the learned potential's quench.", "known_error": "It was about 4% under the measured density in 32 chalcogenide glasses and films.", "g_per_cm3": 4.44}, "thermal_conductivity": {"method": "Calculated by the harmonic theory of Allen and Feldman, in r²SCAN+rVV10 without spin, by our plane-wave PAW DFT code. That relaxed the cell's atoms again at its volume, to 0.003 eV/Å, and found its force constants by perturbation theory, at 300 eV and Γ. They were interpolated to 4×4×4 wavevectors, with the long-ranged forces of the Born charges. A mode's diffusivity sums its couplings to the others by the heat flux, and we gave that sum's delta function a Gaussian's standard deviation of 0.38 meV, which is four spacings of the lower half of the modes. The modes have Bose–Einstein statistics, and the structure is frozen at every temperature. Anharmonicity, the long free paths of sound waves, any electrons' heat and a film's interfaces are left out.", "known_error": "It usually reads low, and it failed its check on changes. For about 35 chalcogenide glasses and films at room temperature, it gave a median of about 0.75 of the measured value, and 0.6 to 1.15 for eight in ten. Most bulk selenides read about 0.7, as did Ge₂Sb₂Te₅, the best-measured film, while one laboratory's films and two Te-rich glasses mostly read high. It followed the changes among bulk Ge–Ga–Se glasses, but among like tellurides it did worse than assuming none. Other temperatures are unchecked, and many such glasses soften or crystallise below 600 K.", "at_300_k_w_per_m_k": 0.132, "along_x_y_and_z_at_300_k_w_per_m_k": [0.125, 0.125, 0.145], "by_temperature_w_per_m_k": {"100 K": 0.12, "150 K": 0.127, "200 K": 0.129, "250 K": 0.131, "300 K": 0.132, "400 K": 0.133, "500 K": 0.133, "600 K": 0.133}}, "dielectric_response": {"method": "Perturbation theory in r²SCAN+rVV10 by our DFT code, on one shifted k-point, with the ions' part from the harmonic modes at Γ. One soft mode can dominate that part in a cell.", "known_error": "These weren't checked against measurements, and defect levels in a quenched cell's gap can inflate them. In 99 chalcogenide cells the electronic constant was a median 6% above that of a method in VASP, and the static one 9%.", "electronic_dielectric_constant": 7.62, "static_dielectric_constant": 12.0, "mean_born_charges_e": {"Ge": 2.26, "Se": -1.42, "Si": 2.57, "Te": -0.35}}, "run_times": ["r²SCAN+rVV10 relaxation, perturbation theory with a field and Allen–Feldman sums in our DFT code (100 atoms): 1,074 s on 16 vCPUs (AMD EPYC)."]}